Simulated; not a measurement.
{"formula": "CsAgTcCl6", "space_group": "P-31c", "property": "relaxed structure and formation energy", "method": {"name": "r²SCAN+rVV10", "program": "dft"}, "notes": ["A learned potential took the relaxation's first steps, and DFT finished it. No distortion of lower symmetry was looked for, except any that an order of spins or orbitals brings, so the crystal may be unstable against one.", "The hull is built from a list of measured and predicted phases of these elements, in the same method. Most of those were relaxed by a learned potential and then loosely by DFT, which in a few left the potential's cell as it was.", "In our tests the cohesive energies of 22 transition metals missed by 0.4 eV per atom on average, and a compound carries its elements' errors in proportion.", "The density takes Tc's mass number as 98.", "The formation energy is relative to bcc Cs, fcc Ag, hcp Tc and Cl₂ molecules.", "Our list of phases has no other structure of this formula, so none was compared.", "Technetium has no stable isotope, so this crystal is radioactive.", "Its gap is called direct or indirect in the zone of the magnetic cell, which is twice as large as the crystal's primitive cell and folds its bands.", "Without a U, the gap in r²SCAN+rVV10 of a compound with moments on an open d shell can be several times too narrow.", "r²SCAN+rVV10 can choose the wrong magnetic order, or give one to a crystal that really has none."], "values": {"formation_energy_eV_per_atom": -1.272, "energy_above_hull_meV_per_atom": 78, "cohesive_energy_eV_per_atom": 3.32, "band_gap_eV": 1.5, "gap_is_direct": true, "least_direct_gap_eV": 1.5, "density_g_per_cm3": 3.14, "volume_Å3_per_atom": 32.37, "magnetic_order": "antiferromagnetic", "kind_of_order_is_decided_in_this_method": true, "net_moment_μB_per_formula_unit": 0.0, "dimensions_of_bonding": 3, "is_polar": false, "nearest_neighbours_Å": {"Tc–Cl": 2.36, "Ag–Cl": 2.73, "Cs–Cl": 3.41}, "neighbours": {"Cs": "6 Cl at 3.41 Å [CsCl₆ octahedron, angles 78 to 102°]", "Ag": "6 Cl at 2.73 Å [AgCl₆ octahedron, angles 74 to 97°]", "Tc": "6 Cl at 2.36 Å [TcCl₆ octahedron]", "Cl": "1 Tc at 2.36 Å, 1 Ag at 2.73 Å (Tc–Cl–Ag 99°) and 1 Cs at 3.41 Å"}, "shortest_distances_of_other_pairs_Å": {"Ag–Tc": 3.88}, "lowest_mixture_of_other_formulas": [{"formula": "Ag2TcCl6", "space_group": "R-3", "share_of_atoms": 0.5, "formation_energy_eV_per_atom": -0.906, "structure_is_by_analogy": true}, {"formula": "Cs2TcCl6", "space_group": "Fm-3m", "share_of_atoms": 0.5, "formation_energy_eV_per_atom": -1.794, "structure_is_from": "the Materials Project"}], "energy_above_that_mixture_meV_per_atom": 78}, "structure": {"cell": {"a": 6.713, "c": 14.93}, "sites": [["Cs", "2b", 0, 0, 0], ["Ag", "2c", "1/3", "2/3", 0.25], ["Tc", "2d", "2/3", "1/3", 0.25], ["Cl", "12i", 0.0408, 0.3863, 0.658]], "relaxed_in": "r²SCAN+rVV10", "before_relaxation": {"source": "a calculated one from the Alexandria database", "space_group": "P-31c", "cell": {"a": 6.928, "c": 14.9}, "sites": [["Cs", "2b", 0, 0, 0], ["Ag", "2c", "1/3", "2/3", 0.25], ["Tc", "2d", "2/3", "1/3", 0.25], ["Cl", "12i", 0.0445, 0.396, 0.6577]]}}, "notes_on_the_results": {"notes": ["Through its 6 Cl, Ag shares edges with 3 Tc. Through its 6 Cl, Tc shares edges with 3 Ag. That count leaves out Cs."], "on_the_method": {"known_error": "On compounds with a large volume per atom in our tests, it missed measured formation enthalpies by 0.06 eV per atom and volumes by 1.7% on average. Its competing phases and elements may have used any of our builds. Put on one zero, their energies agreed within 0.13 meV per atom in nine of ten, but about one magnetic run in fifty ended in another state."}}, "run_times": {"relaxation_and_ground_state": ["The learned potential PET-MAD, first guess at the structure, which DFT may not use (18 atoms): 13 s on 4 vCPUs (Intel Xeon).", "r²SCAN+rVV10 single point, 9 runs (spin-polarised): from 11 s (36 atoms, 9 k-points, light settings) to 47 s (36 atoms, 54 k-points) on 16 vCPUs (Intel Xeon), summing to 3.2 min.", "r²SCAN+rVV10 single point, 4 runs (18 atoms, light settings): from 12 s (18 k-points, spin-polarised) to 27 s (12 k-points, spin-polarised) on 4 vCPUs, summing to 74 s.", "r²SCAN+rVV10 relaxation (18 atoms, 32 k-points, spin-polarised, 5 steps): 18 s on 16 vCPUs (Intel Xeon).", "r²SCAN+rVV10 single point with band energies, 2 runs (36 atoms, 54 k-points, spin-polarised): 1.8 min (bands at 37 k-points) and 2.8 min (bands at 63 k-points) on 16 vCPUs (Intel Xeon).", "Together these used 2.2 vCPU-hours."]}}